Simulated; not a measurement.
{"formula": "Rb2USe2Br2", "space_group": "I4/mmm", "property": "a calculation that gave no result", "of": {"calculation": "an absorption spectrum", "settings": {"gap": "HSE06", "wavelength": 589, "thickness": 500}}, "method": {"name": "an absorption spectrum, for the crystal as relaxed in r²SCAN+rVV10", "program": "dft"}, "notes": ["The remaining notes are on the crystal's structure and ground state.", "A partly filled 5f shell has several states in r²SCAN, and a calculation can end in one that is up to 0.1 eV per atom above the lowest, with another gap and another ranking of the magnetic orders.", "The ground state's moments on uranium are the spins alone, without the orbital moments that spin–orbit coupling brings. The real moments on uranium, and their order, may be quite different, or they may vanish.", "With moments on an open 5f shell, the gap in r²SCAN+rVV10 was typically one to two thirds of HSE06's in our tests, both without spin–orbit coupling, which may narrow them.", "With spin–orbit coupling a gap in r²SCAN+rVV10 is usually too narrow, so it needn't be nearer the real one than the gap without.", "r²SCAN+rVV10 can choose the wrong magnetic order, or give one to a crystal that really has none."], "caution": "The crystal's structure or ground state is in some doubt; see the notes after the results.", "structure": {"cell": {"a": 5.506, "c": 17.242}, "sites": [["Rb", "4e", 0, 0, 0.3648], ["U", "2a", 0, 0, 0], ["Se", "4c", 0, 0.5, 0], ["Br", "4e", 0, 0, 0.1681]], "relaxed_in": "r²SCAN+rVV10", "starting_structure": "a calculated one from the Alexandria database"}, "ground_state": {"method": "r²SCAN+rVV10", "program": "dft", "energy_above_hull_meV_per_atom": 66, "magnetic_order": "antiferromagnetic"}, "notes_on_the_results": {"notes": ["It stopped with an error.", "The remaining notes are on the crystal's structure and ground state.", "In its magnetic order, a distortion strains the crystal by up to 0.4% and shifts atoms by up to 0.03 Å, which is averaged out in the structure that is given."]}, "run_times": {"this_calculation": ["r²SCAN+rVV10 single point with independent-particle optics, stopped by an error (14 atoms, 80 k-points, 112 empty bands, spin-polarised): 2.4 min on 16 vCPUs (AMD EPYC).", "r²SCAN+rVV10 single point with independent-particle optics (14 atoms, 80 k-points, 1 k-point for the optics, 49 empty bands, spin-polarised): 3.8 min on 16 vCPUs (AMD EPYC).", "Together these used 1.7 vCPU-hours."]}}